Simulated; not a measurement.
{"formula": "Ta2Cr3Si", "space_group": "P6_3/mmc", "property": "orbital make-up of the electronic states", "method": {"name": "r²SCAN, with Löwdin's projections of the states", "program": "our DFT code", "known_error": "In our tests on 61 crystals, our DFT code and VASP agreed within 0.05 eV on a centre and 1 point on a share nine times in ten, but another choice of orbitals often changes a share by 10 to 60% of itself, and typically moves a centre by 0.1 eV, or by 0.3 for an early metal's d and 0.7 for a metal's p."}, "notes": ["Our DFT code projects the states on free atoms' orbitals, made orthogonal by Löwdin's method, and our own script averages over energy, so counts and shares are approximate.", "A shell's centre is the mean energy of the middle 80% of its filled states, over all its element's atoms, and its marks are the means around their 10% and 90% points. Its count includes its share of the bonds, so a formally empty shell has one too.", "Energies are from the Fermi level, and states are counted down to −17 eV. A shell may have gaps between its marks, so its centre is a mean and needn't be a level. Weight in a distant band can pull a mark far out, and the centre too.", "Densities of states are of both spins, and are converged to about 5%, except beside narrow peaks and in dips. Those at the Fermi level are averaged over about 0.1 eV, so beside a steep edge they take in its tail.", "The rest of the states lies in shells that aren't named, such as most elements' outer s, or in no orbital, as between the atoms. Most metals' empty p shells aren't projected on, so their neighbours' counts and shares take in part of that weight.", "These states are calculated without spin–orbit coupling, which would split Ta 5d.", "The remaining notes are on the crystal's structure and ground state.", "r²SCAN puts the magnetic metals Cr, Fe and Co too low in energy beside many of their compounds, so one that has been made can seem unstable, most of all where that element is among its competing phases."], "values": {"filled_shells": {"Ta 5d": {"electrons_per_atom": 4.0, "centre_eV": -2.42, "lower_mark_eV": -5.0, "upper_mark_eV": -0.8}, "Cr 3d": {"electrons_per_atom": 5.2, "centre_eV": -2.14, "lower_mark_eV": -4.3, "upper_mark_eV": -0.8}, "Si 3p": {"electrons_per_atom": 3.0, "centre_eV": -4.21, "lower_mark_eV": -6.2, "upper_mark_eV": -1.5}}, "states_at_the_fermi_level_per_eV_per_atom": 0.31, "mean_states_per_eV_per_atom_in_ranges_from_the_fermi_level": {"−1.5 to 0 eV": 0.9, "−0.3 to 0 eV": 0.31, "0 to 0.3 eV": 0.45, "0 to 1.5 eV": 1.1}, "shares_at_the_fermi_level_percent": {"Cr 3d": 54, "Ta 5d": 31, "Si 3p": 5, "the rest": 10}, "states_at_the_fermi_level_per_eV_per_atom_of_its_element": {"Ta 5d": 0.29, "Cr 3d": 0.33, "Si 3p": 0.092}}, "structure": {"cell": {"a": 4.83, "c": 8.062}, "sites": [["Ta", "4f", "1/3", "2/3", 0.0649], ["Cr", "6h", 0.828, 0.656, 0.25], ["Si", "2a", 0, 0, 0]], "relaxed_in": "r²SCAN", "starting_structure": "a calculated one from the Materials Project"}, "ground_state": {"method": "r²SCAN", "program": "our DFT code", "energy_above_hull_meV_per_atom": 22, "magnetic_order": "none"}, "notes_on_the_results": {"notes": ["Within 1.5 eV of the Fermi level the density of states, per eV and atom and averaged over about 0.1 eV, is highest (1.97) at +1.10 eV. Within 1.5 eV of the Fermi level it is lowest (0.25) at −0.10 eV."]}, "run_times": {"this_property": ["Our DFT code, r²SCAN single point with density of states (12 atoms, 405 k-points, 2,048-point k-mesh for the density of states): 19 s on 16 vCPUs (Intel Xeon)."]}}